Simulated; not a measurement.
{"formula": "KTlReBr6", "space_group": "P-31c", "property": "Bader charges", "method": {"name": "r²SCAN+rVV10, with Bader's analysis of the density", "program": "our DFT code", "known_error": "In our tests on over 100 crystals, our DFT code's and VASP's mean charges of an element differed by 0.01 e in the median, and by about 0.3 e at most, in perchlorates, where our DFT code's match a calculation with all the electrons."}, "notes": ["A Bader charge is not an oxidation state: in a salt it's usually smaller, and in an alloy it also counts how the atoms share the space.", "Our own script averages the atoms' charges, and gives any maximum of the density on a bond between two like atoms of a non-metal or metalloid to those atoms.", "The values leave out spin–orbit coupling.", "The remaining notes are on the crystal's structure and ground state.", "Without a U, the gap in r²SCAN+rVV10 of a compound with moments on an open d shell can be several times too narrow.", "With spin–orbit coupling a gap in r²SCAN+rVV10 is usually too narrow, so it needn't be nearer the real one than the gap without.", "The magnetic orders were compared without spin–orbit coupling, which is strong on Re, and can change which is lowest.", "r²SCAN+rVV10 can choose the wrong magnetic order, or give one to a crystal that really has none."], "structure": {"cell": {"a": 7.769, "c": 11.914}, "sites": [["K", "2c", "1/3", "2/3", 0.25], ["Tl", "2b", 0, 0, 0], ["Re", "2d", "2/3", "1/3", 0.25], ["Br", "12i", 0.0694, 0.4028, 0.627]], "relaxed_in": "r²SCAN+rVV10", "starting_structure": "a calculated one from the Alexandria database"}, "values": {"mean_charges_e": {"K": 0.85, "Tl": 0.73, "Re": 1.5, "Br": -0.51}, "mean_basin_volumes_Å3": {"K": 22.4, "Tl": 33.7, "Re": 15.1, "Br": 38.7}}, "ground_state": {"method": "r²SCAN+rVV10", "program": "our DFT code", "energy_above_hull_meV_per_atom": 90, "magnetic_order": "antiferromagnetic"}, "notes_on_the_results": {"notes": ["The basins leave out 3% of the cell, where the density is under 0.001 electrons per bohr³."]}, "run_times": {"this_property": ["Our DFT code, r²SCAN+rVV10 single point with Bader charges (18 atoms, 81 k-points, spin-polarised): 67 s on 16 vCPUs (Intel Xeon)."]}}